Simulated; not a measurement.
{"formula": "KLi3Mn4F12", "space_group": "Im-3", "property": "Bader charges", "method": {"name": "r²SCAN+U (U = 1.7 eV on Mn), with Bader's analysis of the density", "program": "our DFT code", "known_error": "In our tests on over 100 crystals, our DFT code's and VASP's mean charges of an element differed by 0.01 e in the median, and by about 0.3 e at most, in perchlorates, where our DFT code's match a calculation with all the electrons."}, "notes": ["A Bader charge is not an oxidation state: in a salt it's usually smaller, and in an alloy it also counts how the atoms share the space.", "Our own script averages the atoms' charges, and gives any maximum of the density on a bond between two like atoms of a non-metal or metalloid to those atoms.", "The remaining notes are on the crystal's structure and ground state.", "In our tests on five chlorides and bromides, the gap in r²SCAN with a U was up to 1.5 eV too narrow. We have tested no fluoride, whose gap may be several eV too narrow.", "r²SCAN+U can choose the wrong magnetic order, or give one to a crystal that really has none."], "structure": {"cell": {"a": 7.838}, "sites": [["K", "2a", 0, 0, 0], ["Li", "6b", 0, 0.5, 0.5], ["Mn", "8c", 0.25, 0.25, 0.25], ["F", "24g", 0, 0.1715, 0.3165]], "relaxed_in": "r²SCAN+U (U = 1.7 eV on Mn)", "starting_structure": "a calculated one from the Alexandria database"}, "values": {"mean_charges_e": {"K": 0.88, "Li": 0.93, "Mn": 1.64, "F": -0.85}, "mean_basin_volumes_Å3": {"K": 16.5, "Li": 3.5, "Mn": 9.8, "F": 14.6}}, "ground_state": {"method": "r²SCAN+U", "program": "our DFT code", "energy_above_hull_meV_per_atom": 39, "magnetic_order": "antiferromagnetic"}, "run_times": {"this_property": ["Our DFT code, r²SCAN+U single point with Bader charges (40 atoms, 108 k-points, spin-polarised): 39 s on 16 vCPUs (Intel Xeon)."]}}